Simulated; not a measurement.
{"formula": "Y2MgCu3", "space_group": "P-3m1", "property": "relaxed structure and formation energy", "method": {"name": "r²SCAN", "program": "dft", "known_error": "On alloys and other crystals with few anions or none in our tests, it missed measured formation enthalpies by 0.05 eV per atom and volumes by 1.5% on average. Its competing phases and elements may have used any of our builds. Put on one zero, their energies agreed within 0.13 meV per atom in nine of ten, but about one magnetic run in fifty ended in another state."}, "notes": ["A learned potential took the relaxation's first steps, and DFT finished it. No distortion of lower symmetry was looked for, except any that an order of spins or orbitals brings, so the crystal may be unstable against one.", "The hull is built from a list of measured and predicted phases of these elements, in the same method. Most of those were relaxed by a learned potential and then loosely by DFT, which in a few left the potential's cell as it was.", "In our tests the cohesive energies of 22 transition metals missed by 0.4 eV per atom on average, and a compound carries its elements' errors in proportion.", "The states at the Fermi level are averaged over about 0.1 eV.", "A label such as Y1 counts that element's sites, in the structure's order.", "The formation energy is relative to hcp Y (ferromagnetic in r²SCAN, unlike the real metal; the moments lower that metal by about 40 meV per Y atom), hcp Mg and fcc Cu.", "Our list of phases has no other structure of this formula, so none was compared."], "values": {"formation_energy_eV_per_atom": -0.178, "energy_above_hull_meV_per_atom": 54, "cohesive_energy_eV_per_atom": 3.78, "band_gap_eV": 0.0, "states_at_fermi_level_per_eV_per_atom": 0.63, "unenhanced_sommerfeld_coefficient_mJ_per_K2_per_mol_of_atoms": 1.48, "density_g_per_cm3": 5.7, "volume_Å3_per_atom": 19.07, "magnetic_order": "none", "dimensions_of_bonding": 3, "is_polar": false, "nearest_neighbours_Å": {"Mg–Cu": 2.76, "Y–Cu": 2.86}, "neighbours": {"Y1": "8 Cu (6 at 2.93 and 2 at 2.94 Å) and 6 Y at 3.46 Å", "Y2": "8 Cu at 2.88 Å and 6 Mg at 3.34 Å", "Y3": "8 Cu at 2.86 to 3.11 Å, 3 Mg at 3.30 Å and 3 Y at 3.46 Å", "Mg": "8 Cu at 2.76 to 2.94 Å and 6 Y (3 at 3.30 and 3 at 3.34 Å)", "Cu1": "5 Y (4 at 2.88 and 1 at 2.94 Å), 3 Mg at 2.92 Å and 6 Cu (3 at 3.36 and 3 at 3.42 Å)", "Cu2": "4 Mg (1 at 2.76 and 3 at 2.94 Å), 4 Y (1 at 2.86 and 3 at 2.88 Å) and 3 Cu at 3.24 Å", "Cu3": "1 Mg at 2.91 Å, 7 Y (3 at 2.93, 3 at 2.96 and 1 at 3.11 Å) and 6 Cu (3 at 3.36 and 3 at 3.41 Å)"}, "lowest_mixture_of_other_formulas": [{"formula": "Y2MgCu2", "space_group": "P4/mbm", "share_of_atoms": 0.625, "formation_energy_eV_per_atom": -0.232, "structure_is_from": "the Materials Project"}, {"formula": "YMgCu4", "space_group": "F-43m", "share_of_atoms": 0.25, "formation_energy_eV_per_atom": -0.224, "structure_is_from": "the Materials Project"}, {"formula": "YCu2", "space_group": "Imma", "share_of_atoms": 0.125, "formation_energy_eV_per_atom": -0.244, "structure_is_from": "the Materials Project"}], "energy_above_that_mixture_meV_per_atom": 54}, "structure": {"cell": {"a": 4.765, "c": 11.639}, "sites": [["Y", "1a", 0, 0, 0], ["Y", "1b", 0, 0, 0.5], ["Y", "2d", "1/3", "2/3", 0.1805], ["Mg", "2d", "1/3", "2/3", 0.6634], ["Cu", "2c", 0, 0, 0.2523], ["Cu", "2d", "1/3", "2/3", 0.4265], ["Cu", "2d", "1/3", "2/3", 0.9132]], "relaxed_in": "r²SCAN", "before_relaxation": {"source": "a calculated one from the Alexandria database", "space_group": "P-3m1", "cell": {"a": 4.799, "c": 11.703}, "sites": [["Y", "1a", 0, 0, 0], ["Y", "1b", 0, 0, 0.5], ["Y", "2d", "1/3", "2/3", 0.1803], ["Mg", "2d", "1/3", "2/3", 0.6635], ["Cu", "2c", 0, 0, 0.2535], ["Cu", "2d", "1/3", "2/3", 0.4251], ["Cu", "2d", "1/3", "2/3", 0.9171]]}}, "notes_on_the_results": {"notes": ["No lower state came from starting with parallel or opposed spins."]}, "run_times": {"relaxation_and_ground_state": ["The learned potential PET-MAD, first guess at the structure, which DFT may not use (12 atoms): 14 s on 4 vCPUs (Intel Xeon).", "r²SCAN single point, 8 runs (12 atoms): from 12 s (144 k-points, light settings) to 23 s (144 k-points, spin-polarised, light settings) on 4 vCPUs (Intel Xeon), summing to 2.7 min.", "r²SCAN single point, 3 runs: from 19 s (12 atoms, 540 k-points) to 37 s (24 atoms, 72 k-points, spin-polarised, light settings) on 16 vCPUs (Intel Xeon), summing to 82 s.", "r²SCAN relaxation (12 atoms, 243 k-points, 6 steps): 17 s on 16 vCPUs (Intel Xeon).", "r²SCAN single point with band energies (12 atoms, 243 k-points, bands at 139 k-points): 26 s on 16 vCPUs (Intel Xeon).", "Together these used 45 vCPU-minutes."]}}